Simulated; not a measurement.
{"formula": "Rb3AcU2O9", "space_group": "P-3m1", "property": "orbital make-up of the electronic states", "method": {"name": "r²SCAN, with Löwdin's projections of the states", "program": "our DFT code", "known_error": "In our tests on 61 crystals, our DFT code and VASP agreed within 0.05 eV on a centre and 1 point on a share nine times in ten, but another choice of orbitals often changes a share by 10 to 60% of itself, and typically moves a centre by 0.1 eV, or by 0.3 for an early metal's d and 0.7 for a metal's p."}, "notes": ["Our DFT code projects the states on free atoms' orbitals, made orthogonal by Löwdin's method, and our own script averages over energy, so counts and shares are approximate.", "A shell's centre is the mean energy of the middle 80% of its filled states, over all its element's atoms, and its marks are the means around their 10% and 90% points. Its count includes its share of the bonds, so a formally empty shell has one too.", "What a shell has below the lowest energy that is counted, as in the 2s bands of N, O and F, is left out, so its count can be short.", "Energies are from the valence-band top, and states are counted down to −12 eV, or −17 for Rb 4p. A shell may have gaps between its marks, so its centre is a mean and needn't be a level. Weight in a distant band can pull a mark far out, and the centre too.", "In reality the 5f states of U are much changed by spin–orbit coupling and by correlation, which are left out, so their figures are only a rough guide.", "The shares of the highest filled and the lowest empty state are means over any states that are degenerate with them. Those within 0.3 eV can differ, since a flatter band nearby can outweigh that state.", "The rest of the states lies in shells that aren't named, such as most elements' outer s, or in no orbital, as between the atoms. Most metals' empty p shells aren't projected on, so their neighbours' counts and shares take in part of that weight.", "The d shells of Ac and U are wide enough to take in part of the neighbours' states, so their weight in the filled states can be too high.", "The f shell of Ac is empty in the free atom, so its count is mixed in from other states, and its weight in the filled states depends much on the projection.", "These states are calculated without spin–orbit coupling, which would split Rb 4p.", "The remaining notes are on the crystal's structure and ground state.", "Where empty 5f levels set the gap, that in r²SCAN can be far narrower than a hybrid functional's, and we haven't tested it against measurement.", "With spin–orbit coupling a gap in r²SCAN is usually too narrow, so it needn't be nearer the real one than the gap without."], "values": {"filled_shells": {"Rb 4p": {"electrons_per_atom": 5.9, "centre_eV": -9.36, "lower_mark_eV": -9.5, "upper_mark_eV": -9.1}, "Ac 6d": {"electrons_per_atom": 1.1, "centre_eV": -2.4, "lower_mark_eV": -6.0, "upper_mark_eV": -0.8}, "Ac 5f": {"electrons_per_atom": 0.5, "centre_eV": -1.97, "lower_mark_eV": -7.5, "upper_mark_eV": -0.5}, "U 6d": {"electrons_per_atom": 1.8, "centre_eV": -2.97, "lower_mark_eV": -5.0, "upper_mark_eV": -2.1}, "U 5f": {"electrons_per_atom": 2.5, "centre_eV": -1.85, "lower_mark_eV": -2.7, "upper_mark_eV": -0.7}, "O 2p": {"electrons_per_atom": 4.7, "centre_eV": -1.84, "lower_mark_eV": -3.3, "upper_mark_eV": -0.5}}, "shares_within_0.3_eV_of_the_valence_band_top_percent": {"O 2p": 78, "U 5f": 10, "Ac 6d": 1, "Ac 5f": 1, "U 6d": 1, "the rest": 10}, "shares_within_0.3_eV_of_the_conduction_band_bottom_percent": {"U 5f": 99}, "shares_of_the_highest_filled_state_percent": {"O 2p": 79, "U 5f": 9, "the rest": 11}, "shares_of_the_lowest_empty_state_percent": {"U 5f": 99}}, "structure": {"cell": {"a": 6.281, "c": 7.731}, "sites": [["Rb", "1a", 0, 0, 0], ["Rb", "2d", "1/3", "2/3", 0.3333], ["Ac", "1b", 0, 0, 0.5], ["U", "2d", "1/3", "2/3", 0.8435], ["O", "3e", 0.5, 0, 0], ["O", "6i", 0.1818, 0.8182, 0.6918]], "relaxed_in": "r²SCAN", "starting_structure": "a calculated one from the Alexandria database"}, "ground_state": {"method": "r²SCAN", "program": "our DFT code", "energy_above_hull_meV_per_atom": 23, "magnetic_order": "none"}, "notes_on_the_results": {"notes": ["The highest energy at which Rb 4p holds most of the states is −9.08 eV, and the next band begins 5.05 eV above that."]}, "run_times": {"this_property": ["Our DFT code, r²SCAN single point with density of states (15 atoms, 100 k-points, 700-point k-mesh for the density of states): 16 s on 16 vCPUs (Intel Xeon)."]}}